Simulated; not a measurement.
{"formula": "InNb3O9", "space_group": "P2_1", "property": "Seebeck coefficient against doping and temperature", "of": {"carriers": "holes"}, "method": {"name": "Boltzmann equation at a constant relaxation time, on r²SCAN's bands with spin–orbit coupling", "program": "The DFT code and BoltzTraP2 26.3.1", "known_error": "In our only tests with gaps over 1 eV in r²SCAN, on three oxides and TiCoSb, whose gaps reach 2.2 eV, it fell short of all 14 measured coefficients, typically by a third. Our checks add no k-points between the lines that a note describes, so a value can occasionally be off by several times what they show, above all where many bands cross near an edge, as in a supercell."}, "notes": ["Each mass is that of one parabolic band with as many holes and the same conductivity or Seebeck coefficient.", "The values without an axis are for grains of all orientations side by side. In so low a symmetry the axes are the conductivity's principal ones, which are found anew at each doping and temperature.", "While one sign of carrier conducts, the coefficient depends on how the relaxation time changes with energy, and not on its length. The second set of values has scattering in proportion to the density of states, which in doped crystals missed measurements by more, nearly always falling short, and sometimes had the wrong sign.", "Doping only moves the Fermi level in the static crystal's bands, which is crude at 10²¹ per cm³. Phonon drag and polarons are left out, and whether the crystal can be so doped or so heated isn't calculated.", "The remaining notes are on the crystal's structure and ground state.", "In a wide-gap oxide of Ti, V, Nb, Ta, Mo or W, the gap in r²SCAN is typically 0 to 15% below the measured edge of absorption, by our tests."], "caution": "Some of these results are doubtful; see the notes after them.", "structure": {"cell": {"a": 5.095, "b": 7.496, "c": 8.265, "beta": 91.67}, "sites": [["In", "2a", 0.0255, 0, 0.4447], ["Nb", "2a", 0.0096, 0.1989, 0], ["Nb", "2a", 0.4703, 0.7595, 0.6941], ["Nb", "2a", 0.482, 0.243, 0.7011], ["O", "2a", 0.1183, 0.9743, 0.9759], ["O", "2a", 0.1535, 0.6569, 0.7815], ["O", "2a", 0.1513, 0.2956, 0.7919], ["O", "2a", 0.248, 0.2903, 0.4734], ["O", "2a", 0.2661, 0.6808, 0.4715], ["O", "2a", 0.3224, 0.2919, 0.1246], ["O", "2a", 0.3306, 0.6679, 0.1184], ["O", "2a", 0.3201, 0.988, 0.6512], ["O", "2a", 0.3877, 0.9856, 0.3156]], "relaxed_in": "r²SCAN", "starting_structure": "a calculated one from the Alexandria database"}, "values": {"net_doping_per_cm3": [1e+18, 1e+19, 1e+20, 1e+21], "seebeck_coefficient_microvolt_per_K": {"300 K": [768, 570, 372, 178], "600 K": [834, 636, 437, 240], "900 K": [871, 673, 474, 277]}, "seebeck_coefficient_with_scattering_by_density_of_states_microvolt_per_K": {"300 K": [734, 535, 338, 150], "600 K": [803, 605, 407, 210], "900 K": [844, 645, 447, 250]}, "seebeck_coefficient_by_axis_microvolt_per_K": {"best conducting": {"300 K": [768, 570, 373, 184], "600 K": [838, 640, 442, 245], "900 K": [873, 674, 476, 278]}, "second": {"300 K": [760, 562, 363, 164], "600 K": [814, 616, 417, 219], "900 K": [853, 655, 457, 259]}, "third": {"300 K": [794, 596, 398, 205], "600 K": [870, 672, 474, 277], "900 K": [901, 703, 504, 306]}}, "conductivity_over_relaxation_time_1e18_per_ohm_m_s": {"300 K": [0.0051, 0.051, 0.51, 4.7], "600 K": [0.0037, 0.037, 0.37, 3.5], "900 K": [0.0028, 0.028, 0.28, 2.7]}, "conductivity_over_relaxation_time_by_axis_1e18_per_ohm_m_s": {"best conducting": {"300 K": [0.0075, 0.075, 0.74, 6.9], "600 K": [0.0056, 0.056, 0.56, 5.3], "900 K": [0.0044, 0.044, 0.44, 4.2]}, "second": {"300 K": [0.0062, 0.062, 0.61, 5.6], "600 K": [0.004, 0.04, 0.39, 3.6], "900 K": [0.0028, 0.028, 0.28, 2.6]}, "third": {"300 K": [0.0016, 0.016, 0.16, 1.6], "600 K": [0.0015, 0.015, 0.15, 1.5], "900 K": [0.0014, 0.014, 0.14, 1.4]}}, "fermi_level_below_the_valence_band_top_eV": {"300 K": [-0.17, -0.12, -0.05, 0.01], "600 K": [-0.4, -0.28, -0.16, -0.04], "900 K": [-0.65, -0.47, -0.29, -0.11]}, "conductivity_mass_in_electron_masses": {"300 K": [5.5, 5.5, 5.6, 6.0], "600 K": [7.6, 7.6, 7.7, 8.1], "900 K": [9.9, 9.9, 9.9, 10]}, "seebeck_mass_in_electron_masses": {"300 K": [8.4, 8.4, 8.3, 7.9], "600 K": [7.0, 7.0, 7.0, 6.8], "900 K": [6.2, 6.2, 6.2, 6.1]}, "highest_power_factor_over_relaxation_time_1e10_W_per_m_K2_s": {"300 K": 15, "600 K": 20, "900 K": 21}, "doping_at_that_power_factor_per_cm3": {"300 K": 1e+21, "600 K": 1e+21, "900 K": 1e+21}, "seebeck_coefficient_at_that_power_factor_microvolt_per_K": {"300 K": 178, "600 K": 240, "900 K": 277}, "gap_of_these_bands_eV": 3.28}, "ground_state": {"method": "r²SCAN", "program": "dft", "energy_above_hull_meV_per_atom": 58, "magnetic_order": "none"}, "notes_on_the_results": {"notes": ["The holes are so heavy that they may hop rather than move in bands, which the calculation assumes.", "The bands have a gap of 3.28 eV, against a gap of 3.28 eV without spin–orbit coupling.", "Within 0.3 eV of their top, the valence bands have maxima at a point near k = (0, 0.38, 0.46) (2 valleys), at the zone-boundary point k = (0, 0.5, 0) (one valley, 0.03 eV lower), at Γ (one valley, 0.04 eV lower), at the zone-boundary point k = (0, 0.5, 0) (one valley, shared by 2 bands, 0.11 eV lower) and further off at other points. Here k is in the reciprocal axes of the conventional cell. Valleys with a barrier of under 15 meV between them count as one. Where two bands cross, the interpolation can make the crossing look like a valley.", "The sums count the calculated bands' states within 1.2 eV of the band edges, with BoltzTraP2's limit on the Fermi function's argument (fd._FD_XMAX) set to 60. For the second set, our script finds the mean squared velocity at each energy in bins of 0.005 meV, on up to eight randomly shifted k-meshes.", "BoltzTraP2 interpolated the bands from 499 k-points that symmetry leaves distinct, and misses further points near the edges by about 4 meV. The crystal's lattice planes lie up to 8.3 Å apart, so each k-point near a band edge was put on a line of 16 across the zone, at right angles to those planes. As a check, the sums were repeated with lines of half as many, and with a Fourier series that is smoother from one line to the next, each time with other random shifts. That changes the given tables of Seebeck coefficients and conductivities by 2% or less, with a coefficient's size taken as at least 86 μV/K and at most 500.", "The highest power factor is sought among the dopings of 10¹⁷ to 10²¹ per cm³ that give the coefficient the carriers' own sign, and leave the Fermi level within 0.5 eV of the gap. At 300, 600 and 900 K it is still rising at one of those limits."]}, "run_times": {"this_property": ["r²SCAN+SOC single point with band energies, 3 runs (26 atoms, 36 k-points): from 39 s (bands at 19 k-points) to 2.2 min (bands at 173 k-points) on 16 vCPUs (AMD EPYC), summing to 3.6 min.", "r²SCAN+SOC single point with band energies, 2 runs (26 atoms, 36 k-points): 3.0 min (bands at 153 k-points) and 3.2 min (bands at 154 k-points) on 16 vCPUs (Intel Xeon).", "BoltzTraP2, band interpolation and Boltzmann transport, 3 runs (26 atoms, 52 bands): from 45 s (271 irreducible k-points) to 77 s (499 irreducible k-points) on 4 vCPUs, summing to 2.9 min.", "BoltzTraP2, band interpolation and search for valleys (26 atoms, 52 bands, 198 irreducible k-points): 5 s on 4 vCPUs (Intel Xeon).", "Together these used 2.8 vCPU-hours."]}}